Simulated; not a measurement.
{"formula": "La21Mn8Sn7C12", "space_group": "Fm-3m", "property": "optical response and colour of a metal", "method": {"name": "r²SCAN", "program": "dft", "known_error": "In our tests on 21 metals, its reflectance near 633 nm missed the measured one by 4 percentage points in the median, but by 19 to 28 in copper, TiN and AuAl₂, and in an earlier test by 38 in VN."}, "notes": ["The spectrum is that of independent particles, without local fields or spin–orbit coupling. The free electrons' damping isn't calculated, but taken as 0.1 eV. The transitions between bands are smeared by 0.1 eV, and their lifetimes, which would smooth peaks and dips, are left out.", "A reflectance is a flat surface's at normal incidence, and the colour is that of its mirror reflection in daylight. They and ε are means over polarisations. The film is free-standing and has that mean ε, and the sunlight is AM1.5G. The sphere is far smaller than the wavelength, and a value for a range is a mean over photon energy.", "These are the figures of the magnetic order that is given, and can change much with that order. The plasma energy and colour can be far off if the moments are false. r²SCAN misplaces the f levels of La, so the transitions from or to them are unreliable.", "The lowest plasmon is taken as the first energy at which ε₁ rises through zero with an ε₂ under 2, or under 5 if that zero is sharp. The strongest peak of energy loss can lie far higher. Over 8 eV ε₁ often grazes zero, so the plasmon can be many eV wide, and another zero could have counted. Its energy hasn't been tested against measurement.", "The remaining notes are on the crystal's structure and ground state.", "r²SCAN can give a metal moments that are too large, or that the real one lacks, and can choose the wrong order."], "caution": "The crystal's structure or ground state is in some doubt; see the notes after the results.", "values": {"unscreened_plasma_energy_of_free_electrons_eV": 1.25, "lowest_plasmon_eV": 12.54, "interband_onset_eV": null, "reflectance_percent": {"450 nm": 40, "550 nm": 41, "633 nm": 46, "650 nm": 46}, "permittivity_at_633_nm": {"ε1": 3.4, "ε2": 15}, "interband_ε2": {"0.5 eV": 38, "0.75 eV": 25, "1 eV": 18, "1.25 eV": 15, "1.5 eV": 17, "2 eV": 15, "3 eV": 9.5, "5 eV": 7.6}, "colour_CIELAB": {"L*": 72, "a*": 3, "b*": 3, "C*": 4}, "sunlight_absorbed_by_an_opaque_piece_percent": 54, "daylight_through_a_10_nm_film_percent": 34, "absorption_of_a_small_sphere_in_water_um2_per_um3": {"400 to 700 nm": 18, "700 to 1350 nm": 6.3}, "mean_interband_ε2_from_800_to_2500_nm": 21}, "structure": {"cell": {"a": 16.646}, "sites": [["La", "4a", 0, 0, 0], ["La", "32f", 0.1336, 0.1336, 0.1336], ["La", "48i", 0.5, 0.1678, 0.1678], ["Mn", "32f", 0.308, 0.308, 0.308], ["Sn", "4b", 0.5, 0.5, 0.5], ["Sn", "24e", 0.2092, 0, 0], ["C", "48g", 0.1109, 0.25, 0.25]], "relaxed_in": "r²SCAN", "starting_structure": "a measured one from the Crystallography Open Database"}, "ground_state": {"method": "r²SCAN", "program": "dft", "energy_above_hull_meV_per_atom": 0, "magnetic_order": "antiferromagnetic", "kind_of_order_is_decided_in_this_method": false}, "notes_on_the_results": {"notes": ["The mean ε₁ first rises through zero at 0.48 eV, but with an ε₂ of 41 that is too damped to count as a plasmon. The lowest zero that is sharp, or has little loss, is the plasmon at 12.54 eV.", "The mean ε₂ of the transitions between bands is already over 1 at 0.3 eV, the lowest energy that is looked at, so no onset is given. A clear window, in which it stays under 1 just above the plasmon, is looked for only where the plasmon lies under 5 eV.", "The absorption of a small sphere of it in water has no strong, clear peak between 0.5 and 5 eV, but rises to 56 μm² per μm³ by 5 eV. The sphere's plasmon needs ε₁ near −3.5 and a small ε₂.", "The remaining notes are on the crystal's structure and ground state.", "The magnetic order is undecided, since the lowest states are too close to rank with confidence.", "Against the structure on which the magnetic orders were first compared, the lowest one's relaxation shifts atoms by up to 0.06 Å."]}, "run_times": {"this_property": ["r²SCAN single point with independent-particle optics (48 atoms, 5×5×5 k-mesh, 861 bands, k·p interpolation between the k-points, spin-polarised): 11 min on 16 vCPUs (AMD EPYC)."]}}